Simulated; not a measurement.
{"formula": "Bi2S6O21", "space_group": "P-1", "property": "electric field gradients and quadrupole couplings", "method": {"name": "r²SCAN+rVV10", "program": "dft", "known_error": "In our tests on 74 crystals, 83 quadrupole couplings of various elements lay typically 10% from the measured ones, and within 25% four times in five, though small ones can be far off."}, "notes": ["The gradients are for atoms at rest. Vzz is the tensor's principal value of largest size. A coupling is the size of eQVzz/h, for the isotope's tabulated quadrupole moment Q (Stone, IAEA, INDC(NDS)-0833, 2021, and for Bi arXiv:2503.19488). A site's number counts its element's sites in the structure's order. The gradients are calculated with harder PAW data than usual, which can change the gradients at elements other than Bi by about a tenth.", "Spin–orbit coupling is left out, which can move the gradients at and beside Bi. In our tests it moved some heavy elements' by next to nothing, and Bi's in Bi₂Se₃ by over half.", "The remaining notes are on the crystal's structure and ground state.", "A crystal with this formula and space group has been made, but this one began from another, predicted structure, and needn't have the same arrangement of atoms.", "Without spin–orbit coupling, a wide gap in r²SCAN+rVV10 of an oxide of Bi is typically within about 10% of the measured edge of absorption.", "With spin–orbit coupling a gap in r²SCAN+rVV10 is usually too narrow, so it needn't be nearer the real one than the gap without."], "caution": "Some of these results are doubtful; see the notes after them.", "values": {"sites": {"Bi1": {"Vzz_1e21_V_per_m2": -11.8, "asymmetry": 0.59, "Vzz_axis": "towards a neighbouring O", "isotope": "209Bi", "quadrupole_coupling_size_MHz": 120, "highest_NQR_line_MHz": 19.5}, "Bi2": {"Vzz_1e21_V_per_m2": 11.5, "asymmetry": 0.81, "Vzz_axis": "at 54° to its shortest bond (to O)", "isotope": "209Bi", "quadrupole_coupling_size_MHz": 117, "highest_NQR_line_MHz": 18.4}, "S1": {"Vzz_1e21_V_per_m2": 7.05, "asymmetry": 0.06, "isotope": "33S", "quadrupole_coupling_size_MHz": 11.8, "highest_NQR_line_MHz": 5.92}, "S2": {"Vzz_1e21_V_per_m2": 6.28, "asymmetry": 0.06, "isotope": "33S", "quadrupole_coupling_size_MHz": 10.5, "highest_NQR_line_MHz": 5.28}, "S3": {"Vzz_1e21_V_per_m2": 8.14, "asymmetry": 0.25, "isotope": "33S", "quadrupole_coupling_size_MHz": 13.7, "highest_NQR_line_MHz": 6.9}, "S4": {"Vzz_1e21_V_per_m2": 9.63, "asymmetry": 0.46, "isotope": "33S", "quadrupole_coupling_size_MHz": 16.2, "highest_NQR_line_MHz": 8.36}, "S5": {"Vzz_1e21_V_per_m2": 7.86, "asymmetry": 0.18, "isotope": "33S", "quadrupole_coupling_size_MHz": 13.2, "highest_NQR_line_MHz": 6.63}, "S6": {"Vzz_1e21_V_per_m2": 8.67, "asymmetry": 0.3, "isotope": "33S", "quadrupole_coupling_size_MHz": 14.5, "highest_NQR_line_MHz": 7.38}, "O1": {"Vzz_1e21_V_per_m2": 13.3, "asymmetry": 0.29, "isotope": "17O", "quadrupole_coupling_size_MHz": 8.26, "highest_NQR_line_MHz": 2.44}, "O2": {"Vzz_1e21_V_per_m2": 13.7, "asymmetry": 0.25, "isotope": "17O", "quadrupole_coupling_size_MHz": 8.5, "highest_NQR_line_MHz": 2.52}, "O3": {"Vzz_1e21_V_per_m2": 16.5, "asymmetry": 0.85, "isotope": "17O", "quadrupole_coupling_size_MHz": 10.2, "highest_NQR_line_MHz": 2.77}, "O4": {"Vzz_1e21_V_per_m2": 13.8, "asymmetry": 0.18, "isotope": "17O", "quadrupole_coupling_size_MHz": 8.55, "highest_NQR_line_MHz": 2.55}, "O5": {"Vzz_1e21_V_per_m2": 13.8, "asymmetry": 0.08, "isotope": "17O", "quadrupole_coupling_size_MHz": 8.52, "highest_NQR_line_MHz": 2.55}, "O6": {"Vzz_1e21_V_per_m2": 13.6, "asymmetry": 0.13, "isotope": "17O", "quadrupole_coupling_size_MHz": 8.41, "highest_NQR_line_MHz": 2.52}, "O7": {"Vzz_1e21_V_per_m2": 13.7, "asymmetry": 0.28, "isotope": "17O", "quadrupole_coupling_size_MHz": 8.49, "highest_NQR_line_MHz": 2.51}, "O8": {"Vzz_1e21_V_per_m2": 13.3, "asymmetry": 0.21, "isotope": "17O", "quadrupole_coupling_size_MHz": 8.24, "highest_NQR_line_MHz": 2.45}, "O9": {"Vzz_1e21_V_per_m2": 13.5, "asymmetry": 0.21, "isotope": "17O", "quadrupole_coupling_size_MHz": 8.35, "highest_NQR_line_MHz": 2.48}, "O10": {"Vzz_1e21_V_per_m2": 13.9, "asymmetry": 0.22, "isotope": "17O", "quadrupole_coupling_size_MHz": 8.59, "highest_NQR_line_MHz": 2.55}, "O11": {"Vzz_1e21_V_per_m2": 11.6, "asymmetry": 0.39, "isotope": "17O", "quadrupole_coupling_size_MHz": 7.19, "highest_NQR_line_MHz": 2.1}, "O12": {"Vzz_1e21_V_per_m2": 17.4, "asymmetry": 0.75, "isotope": "17O", "quadrupole_coupling_size_MHz": 10.8, "highest_NQR_line_MHz": 2.98}, "O13": {"Vzz_1e21_V_per_m2": 13.8, "asymmetry": 0.36, "isotope": "17O", "quadrupole_coupling_size_MHz": 8.53, "highest_NQR_line_MHz": 2.5}, "O14": {"Vzz_1e21_V_per_m2": 13.4, "asymmetry": 0.25, "isotope": "17O", "quadrupole_coupling_size_MHz": 8.29, "highest_NQR_line_MHz": 2.46}, "O15": {"Vzz_1e21_V_per_m2": 13.6, "asymmetry": 0.34, "isotope": "17O", "quadrupole_coupling_size_MHz": 8.41, "highest_NQR_line_MHz": 2.47}, "O16": {"Vzz_1e21_V_per_m2": 13.9, "asymmetry": 0.15, "isotope": "17O", "quadrupole_coupling_size_MHz": 8.61, "highest_NQR_line_MHz": 2.57}, "O17": {"Vzz_1e21_V_per_m2": 13.4, "asymmetry": 0.29, "isotope": "17O", "quadrupole_coupling_size_MHz": 8.32, "highest_NQR_line_MHz": 2.45}, "O18": {"Vzz_1e21_V_per_m2": 16.6, "asymmetry": 0.86, "isotope": "17O", "quadrupole_coupling_size_MHz": 10.3, "highest_NQR_line_MHz": 2.78}, "O19": {"Vzz_1e21_V_per_m2": 13.9, "asymmetry": 0.36, "isotope": "17O", "quadrupole_coupling_size_MHz": 8.61, "highest_NQR_line_MHz": 2.52}, "O20": {"Vzz_1e21_V_per_m2": 12.7, "asymmetry": 0.31, "isotope": "17O", "quadrupole_coupling_size_MHz": 7.84, "highest_NQR_line_MHz": 2.31}, "O21": {"Vzz_1e21_V_per_m2": 13.3, "asymmetry": 0.27, "isotope": "17O", "quadrupole_coupling_size_MHz": 8.24, "highest_NQR_line_MHz": 2.44}}}, "structure": {"cell": {"a": 6.54, "b": 10.185, "c": 11.474, "alpha": 91.13, "beta": 97.35, "gamma": 94.39}, "sites": [["Bi", "2i", 0.0906, 0.0944, 0.2668], ["Bi", "2i", 0.3416, 0.4136, 0.7239], ["S", "2i", 0.0838, 0.8098, 0.4493], ["S", "2i", 0.1296, 0.446, 0.2349], ["S", "2i", 0.1658, 0.1698, 0.9296], ["S", "2i", 0.2218, 0.6736, 0.9089], ["S", "2i", 0.4247, 0.0672, 0.7746], ["S", "2i", 0.4673, 0.702, 0.5419], ["O", "2i", 0.0169, 0.5118, 0.6894], ["O", "2i", -0.0118, 0.0975, 0.8615], ["O", "2i", 0.0052, 0.4216, 0.1068], ["O", "2i", 0.029, 0.7978, 0.5672], ["O", "2i", 0.0706, 0.2474, 0.6423], ["O", "2i", 0.166, 0.9414, 0.4234], ["O", "2i", 0.1878, 0.7776, 0.8245], ["O", "2i", 0.1698, 0.165, 0.0545], ["O", "2i", 0.2127, 0.3225, 0.2698], ["O", "2i", 0.2107, 0.302, 0.8885], ["O", "2i", 0.2477, 0.7121, 0.0296], ["O", "2i", 0.2681, 0.7153, 0.4406], ["O", "2i", 0.2396, 0.0076, 0.7032], ["O", "2i", 0.2905, 0.5474, 0.2191], ["O", "2i", 0.3686, 0.5831, 0.8756], ["O", "2i", 0.381, 0.6272, 0.6325], ["O", "2i", 0.4115, 0.0191, 0.2044], ["O", "2i", 0.364, 0.0869, 0.9072], ["O", "2i", 0.4058, 0.3741, 0.5253], ["O", "2i", 0.4472, 0.1668, 0.4233], ["O", "2i", 0.5107, 0.803, 0.2637]], "relaxed_in": "r²SCAN+rVV10", "starting_structure": "a calculated one from the Alexandria database"}, "ground_state": {"method": "r²SCAN+rVV10", "program": "dft", "energy_above_hull_meV_per_atom": 0, "magnetic_order": "none"}, "notes_on_the_results": {"notes": ["By Löwdin's projections, Bi1's p orbital along the axis of Vzz holds 0.44 electrons, and the two across it 0.42 each on average; Bi2's p orbital along the axis of Vzz holds 0.40 electrons, and the two across it 0.44 each on average. These counts move charge from anions to cations, so they compare only between sites with like neighbours, and to about 0.03 electron. In our tests an imbalance of under 0.2 electron followed the gradient poorly.", "Where the asymmetry is near 1, Vzz's sign and axis say little.", "The remaining notes are on the crystal's structure and ground state.", "The crystal's relaxation moved far from the starting structure.", "The crystal's strongest bonds, judged by their lengths, formed layers before its relaxation, and now form a three-dimensional network.", "The ground state's band edges weren't searched for again with spin–orbit coupling, so its gap with that may be too wide."]}, "run_times": {"this_property": ["r²SCAN+rVV10 single point with electric field gradients (58 atoms, 60 k-points, 800 eV cutoff): 2.2 min on 16 vCPUs (AMD EPYC).", "r²SCAN+rVV10 single point (58 atoms, 60 k-points): 60 s on 16 vCPUs (AMD EPYC).", "Together these used 51 vCPU-minutes."]}}